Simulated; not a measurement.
{"reaction": "[Ga(H₂O)₆]³⁺ + C₉H₆NO⁻ ⇌ [Ga(C₉H₆NO)(H₂O)₄]²⁺ + 2 H₂O", "what": "Binding of C₉H₆NO⁻, to give Ga(III) with 1 × 8-hydroxyquinolinate, at a net charge of +2", "ligand": {"name": "8-hydroxyquinolinate", "as_a_neutral_molecule": "C₉H₇NO", "SMILES_without_its_movable_protons,_and_with_its_donors_numbered": "[O-:1]c1cccc2ccc[n:2]c12"}, "about": "An equilibrium in water at 25 °C and infinite dilution, of the sort that decides what wet etches, cleans and polishes dissolve and keep in solution. A complex here has one central atom, and is given in its lowest form found, with whatever number of bound waters that has. Ions and ligands are crossed to fill series, so many of these species would really precipitate, polymerise or react further, or form too slowly to be seen, and none of that is considered.", "series": ["Binding of C₉H₆NO⁻, to give M(III) with 1 × 8-hydroxyquinolinate, at a net charge of +2", "Binding of L, with a charge of −1, to give Ga(III) with 1 × L, at a net charge of +2", "Binding of C₉H₆NO⁻, to give Ga(III) with n × 8-hydroxyquinolinate, at a net charge of +3 − n"], "method": {"solvent": "There are two models of the water, both inside a continuum. The fuller one gives each solute 12 explicit outer waters, beyond any that are bound to its centre. The other has no outer waters. The continuum has no hydrogen bonds, and hydrates small or highly charged ions too weakly, so without outer waters a reaction that neutralises charge is often too favourable by many powers of ten.", "structures": "The learned potential OrbMol-v2, with a cheap continuum and corrections from DFT, searched the number of bound waters, the donors, the protons' places, the shape and the conformation. The lowest forms were then relaxed in B3LYP-D4 by PySCF, in C-PCM water with SMD's radii, with def2-SVP on H to F, def2-TZVP on heavier atoms (less the main groups' f functions), and diffuse functions on N, chalcogens and halogens. They were ranked by their free energy in ωB97M-V, the main method, less 8 kJ/mol for each bound water, which is our estimate of its gain from outer waters. The lowest was given outer waters, as were any close second and any likely form with one or two more bound waters, which may last only among outer ones. The lowest of those was then taken, by that method and the potential's vibrations, or by DFT's own where those were in doubt. It's used in every method. The model with no outer waters uses the form from which that cluster was begun, which needn't be its own lowest. Except under its clusters, a species is described below as it is with no outer waters.", "outer_waters": "The learned potential searched about 250 arrangements of the outer waters on that form, and B3LYP-D4 relaxed the whole of the likeliest cluster in which the solute keeps its protons and ligands. Its vibrations are from one-sided differences of DFT's forces, less the potential's estimate of their anharmonic error. A solute X has the chemical potential of X(H₂O)₁₂, less that of (H₂O)₁₂ at a twelfth of the liquid's concentration. One minimum so stands for the liquid's many arrangements. Bound waters may come off as it relaxes, which leaves more than 12 outer ones, and those further ones are subtracted at water's own chemical potential. The solute's conformation isn't searched again among the waters, so it may keep an inner hydrogen bond that they would really open. A free ligand, or an ion with only water's ligands, usually has the mean of two or three independent searches. Any CCSD(T) value with outer waters is ωB97M-V's, plus what CCSD(T) changes in the reaction without them, in which each proton is for this counted as H₃O⁺ less H₂O. There is none if a species has another form among the waters.", "free_energies": "All methods share the terms for nuclear motion: a rigid rotor with B3LYP-D4's unscaled harmonic vibrations, from differences of its forces, with Grimme's free-rotor entropy for modes under about 100 cm⁻¹. Small imaginary wavenumbers, which waters' nearly free turns often give, count as real. The terms include the spin's multiplicity and the symmetry number, which for a complex and its clusters is that of its donors on the nearest ideal polyhedron, halved if it's chiral and its ligand isn't. A linear complex has the whole molecule's, if that is larger. Other forms, conformers and orbital degeneracy aren't counted. Solutes are at 1 mol/L, and water is the pure liquid.", "energies": "Final energies are single points by PySCF, in the def2-TZVPD basis with density fitting, in SMD's continuum of water at 25 °C, with SMD18's radii for Br and I and at least 2 Å for each metal. Elements past Kr have def2's scalar-relativistic core potentials, and there is no other relativity, no spin–orbit coupling and no counterpoise correction. The second continuum is C-PCM, with 1.2 times the van der Waals radii (1.32 Å for H, and at least 2.4 Å for metals) and no surface tensions. The values in a vacuum are on the same structures. There most ions with two or more negative charges don't bind their last electrons, which only the basis holds in.", "water": "With outer waters, a water molecule's chemical potential is the step from (H₂O)₁₂ to (H₂O)₁₃, by the means of about 16 searches of each. Without them, it's that of one molecule in the continuum, at 55.34 mol/L.", "properties": "Charges, spins and Wiberg's bond orders are of ωB97M-V's orbitals in SMD, in intrinsic atomic orbitals that are built on the free atoms' Hartree–Fock orbitals. The frontier levels are that calculation's too, where the lowest empty one is often a diffuse state, and the dipole is about the centre of mass.", "tests": "Of 464 species that were searched again with twice the starts, 13 came out over 14 kJ/mol lower with outer waters, which is 2.5 powers of ten in a constant, and 13 as much higher. The largest fall was 25 kJ/mol. Of 925 searches of outer waters on ions that had several, 1 ended over 25 kJ/mol above their middle one, or the lower of two. Such a stray is left out, but wouldn't be noticed in a complex with a ligand, which nearly always has only one. In 189 reactions with no outer waters, ωB97M-V/def2-QZVPPD was 2.9 kJ/mol from the main method on average (4.2% of their free energies' mean size). In 189 reactions with no outer waters, ωB97M-V by Psi4 was 0.9 kJ/mol from the main method on average (1.3% of their free energies' mean size).", "runs": "The runs below include those on rival forms, whose warnings needn't apply to the forms that are used."}, "results": [{"model": "with 12 outer waters", "equation": "[Ga(H₂O)₆]³⁺ + C₉H₆NO⁻ ⇌ [Ga(C₉H₆NO)(H₂O)₄]²⁺ + 2 H₂O", "known_error": "Against 553 binding constants that were measured, or follow from measured constants, ωB97M-V's values with 12 outer waters were 2.5 powers of ten off on average (50% of their mean size), with a mean error of +1.8. The other methods' average misses were: PBE0-D3(BJ) 3.3, r²SCAN-D4 2.9, CCSD(T) 2.5 (on 131). Between like-charged cases that differ only in the ion or the ligand, the 2741 changes were off by 67% of their measured mean size, and 92% of the 1754 of a power of ten or more had the right sign. Within one oxidation state, the 2708 changes were off by 67% of their measured mean size, and 92% of the 1736 of a power of ten or more had the right sign. The check of ωB97M-V, whose marks were 2 powers of ten, 50% and 85%, was missed. For the 172 with a ligand that we class, like this one, as binding by two donors, the mean error was +2.3, with a standard deviation of 1.8. For the 51 with this case's charges, the mean error was +0.3, with a standard deviation of 2.1. For the 7 with this ion, the mean error was +3.3, with a standard deviation of 3.2. For the 4 with this ligand, the mean error was +1.2.", "scatter": "Independent searches of one solute's outer waters scatter by about 6 kJ/mol, which here is a standard deviation of about 1.3 in the value.", "log₁₀ K of binding": {"ωB97M-V": 14.4, "PBE0-D3(BJ)": 15.3, "r²SCAN-D4": 13.2}, "agreement": "The 3 methods agree in sign, and span 2.1, or 15% of ωB97M-V's value. They share the structures and the model of the water, whose errors aren't in that spread."}, {"model": "with no outer waters", "equation": "[Ga(H₂O)₆]³⁺ + C₉H₆NO⁻ ⇌ [Ga(C₉H₆NO)(H₂O)₄]²⁺ + 2 H₂O", "known_error": "Against 553 binding constants that were measured, or follow from measured constants, ωB97M-V's values with no outer waters were 9.3 powers of ten off on average (185% of their mean size), with a mean error of +9.3. The other methods' average misses were: PBE0-D3(BJ) 10.0, r²SCAN-D4 10.1, LC-ωPBE-D3(BJ) 10.4, CCSD(T) 9.1 (on 188). Between like-charged cases that differ only in the ion or the ligand, the 2741 changes were off by 121% of their measured mean size, and 93% of the 1754 of a power of ten or more had the right sign. Within one oxidation state, the 2708 changes were off by 120% of their measured mean size, and 93% of the 1736 of a power of ten or more had the right sign. The check of ωB97M-V, whose marks were 2 powers of ten, 50% and 85%, was missed. For the 172 with a ligand that we class, like this one, as binding by two donors, the mean error was +9.8, with a standard deviation of 4.6. For the 51 with this case's charges, the mean error was +10.5, with a standard deviation of 5.4. For the 7 with this ion, the mean error was +16.2, with a standard deviation of 8.6. For the 4 with this ligand, the mean error was +11.1.", "log₁₀ K of binding": {"ωB97M-V": 27.5, "PBE0-D3(BJ)": 27.9, "r²SCAN-D4": 26.8, "LC-ωPBE-D3(BJ)": 29.2}, "agreement": "The 4 methods agree in sign, and span 2.4, or 9% of ωB97M-V's value. They share the structures and the model of the water, whose errors aren't in that spread.", "in_another_continuum": {"ωB97M-V in C-PCM": 37.5}}], "free_energy's_parts_kJ_per_mol": {"ωB97M-V energy in a vacuum": -1463.7, "ωB97M-V SMD solvation": 1320.7, "B3LYP-D4 nuclear motion, with spin and symmetry": -14.2, "total with no outer waters": -157.2, "ωB97M-V change to the model with outer waters": 75.1, "total with 12 outer waters": -82.1}, "species": [{"species": "[Ga(H₂O)₆]³⁺", "spin": "singlet", "coordination_number": 6, "shape": "octahedral", "bonds_to_the_centre": [{"donor": "H₂O", "B3LYP-D4_lengths_Å": [1.991, 1.992, 1.993, 1.997, 1.997, 1.997], "ωB97M-V_bond_orders": [0.4, 0.4, 0.4, 0.41, 0.41, 0.41]}], "ωB97M-V_charges_e": {"Ga": 1.45, "H₂O, on average": 0.26}, "most_positive_proton": {"on": "O", "ωB97M-V_charge_e": 0.459, "B3LYP-D4_bond_length_Å": 0.974}, "ωB97M-V_levels_eV": {"highest filled": -13.334, "lowest empty": 0.024}, "ωB97M-V_dipole_D": 5.44, "ωB97M-V_SMD_solvation_energy_kJ_per_mol": -2002.0, "B3LYP-D4_zero_point_energy_kJ_per_mol": 399.4, "symmetry_number": 24, "searched": {"relaxations by the learned potential": 264, "constitutions ranked by DFT": 7, "forms that DFT began to relax": 4}, "its_clusters_with_outer_waters": [{"hydrogen_bonds_given_to_the_outer_waters": 12, "hydrogen_bonds_taken_from_them": 1, "ωB97M-V_charge_on_them_e": 1.03, "B3LYP-D4_bonds_to_the_centre_Å": {"H₂O": [1.981, 1.985, 1.989, 1.994, 2.031, 2.034]}, "ωB97M-V_chemical_potential_less_that_with_no_outer_waters_kJ_per_mol": -91.6}, {"hydrogen_bonds_given_to_the_outer_waters": 12, "hydrogen_bonds_taken_from_them": 2, "ωB97M-V_charge_on_them_e": 1.04, "B3LYP-D4_bonds_to_the_centre_Å": {"H₂O": [1.981, 1.982, 1.991, 1.997, 2.013, 2.026]}, "ωB97M-V_chemical_potential_less_that_with_no_outer_waters_kJ_per_mol": -92.7}, {"hydrogen_bonds_given_to_the_outer_waters": 12, "hydrogen_bonds_taken_from_them": 1, "ωB97M-V_charge_on_them_e": 1.04, "B3LYP-D4_bonds_to_the_centre_Å": {"H₂O": [1.988, 1.988, 1.991, 1.993, 2.008, 2.031]}, "ωB97M-V_chemical_potential_less_that_with_no_outer_waters_kJ_per_mol": -103.5}]}, {"species": "C₉H₆NO⁻", "spin": "singlet", "ωB97M-V_most_negative_donor's_charge_e": -0.83, "ωB97M-V_levels_eV": {"highest filled": -7.036, "lowest empty": 0.799}, "ωB97M-V_dipole_D": 12.51, "ωB97M-V_SMD_solvation_energy_kJ_per_mol": -272.2, "B3LYP-D4_zero_point_energy_kJ_per_mol": 333.5, "symmetry_number": 1, "searched": {"relaxations by the learned potential": 132, "constitutions ranked by DFT": 1, "forms that DFT began to relax": 2}, "its_clusters_with_outer_waters": [{"hydrogen_bonds_given_to_the_outer_waters": 0, "hydrogen_bonds_taken_from_them": 4, "ωB97M-V_charge_on_them_e": -0.4, "ωB97M-V_chemical_potential_less_that_with_no_outer_waters_kJ_per_mol": -20.0}, {"hydrogen_bonds_given_to_the_outer_waters": 0, "hydrogen_bonds_taken_from_them": 4, "ωB97M-V_charge_on_them_e": -0.38, "ωB97M-V_chemical_potential_less_that_with_no_outer_waters_kJ_per_mol": -22.4}, {"hydrogen_bonds_given_to_the_outer_waters": 0, "hydrogen_bonds_taken_from_them": 4, "ωB97M-V_charge_on_them_e": -0.4, "ωB97M-V_chemical_potential_less_that_with_no_outer_waters_kJ_per_mol": -19.9}]}, {"species": "[Ga(C₉H₆NO)(H₂O)₄]²⁺", "spin": "singlet", "coordination_number": 6, "shape": "octahedral", "opposite_each_other": ["H₂O and H₂O", "H₂O and phenolic O of C₉H₆NO", "H₂O and ring N of C₉H₆NO"], "bonds_to_the_centre": [{"donor": "phenolic O of C₉H₆NO", "B3LYP-D4_lengths_Å": [1.917], "ωB97M-V_bond_orders": [0.52]}, {"donor": "ring N of C₉H₆NO", "B3LYP-D4_lengths_Å": [2.017], "ωB97M-V_bond_orders": [0.45]}, {"donor": "H₂O", "B3LYP-D4_lengths_Å": [2.022, 2.023, 2.053, 2.065], "ωB97M-V_bond_orders": [0.38, 0.39, 0.36, 0.36]}], "ωB97M-V_charges_e": {"Ga": 1.34, "C₉H₆NO": -0.3, "H₂O, on average": 0.24}, "most_positive_proton": {"on": "O", "ωB97M-V_charge_e": 0.454, "B3LYP-D4_bond_length_Å": 0.974}, "ωB97M-V_levels_eV": {"highest filled": -8.248, "lowest empty": -0.234}, "ωB97M-V_dipole_D": 20.04, "ωB97M-V_SMD_solvation_energy_kJ_per_mol": -891.9, "B3LYP-D4_zero_point_energy_kJ_per_mol": 608.6, "symmetry_number": 1, "searched": {"relaxations by the learned potential": 352, "constitutions ranked by DFT": 27, "forms that DFT began to relax": 10}, "other_forms": [{"form": "[Ga(C₉H₇NO)(OH)(H₂O)₄]²⁺", "spin": "singlet", "shape": "octahedral", "donors": {"phenolic O of C₉H₇NO": 1, "H₂O": 4, "OH": 1}, "the_ligands'_movable_protons_are_on": {"ring N": 1}, "free_energy_above_it_with_no_outer_waters_kJ_per_mol": {"ωB97M-V": 25.2, "PBE0-D3(BJ)": 24.6, "r²SCAN-D4": 18.7, "LC-ωPBE-D3(BJ)": 29.0}}], "B3LYP-D4_harmonic_wavenumbers_cm⁻¹": "48 64 72 100 109 121 138 153 163 170 183 186 201 212 219 234 271 290 320 364 370 404 423 445 458 477 481 490 504 510 542 594 615 654 655 706 720 724 731 768 778 811 816 868 919 937 988 1016 1034 1061 1082 1126 1146 1182 1247 1253 1307 1370 1412 1445 1448 1496 1541 1583 1584 1597 1599 1634 1642 1660 3186 3199 3200 3207 3221 3230 3715 3718 3721 3723 3789 3792 3794 3795", "B3LYP-D4_atoms_Å": "Ga 0.000 0.000 0.000; O 0.043 -1.890 -0.319; C 1.152 -2.267 -0.955; C 1.444 -3.577 -1.312; C 2.648 -3.883 -1.993; C 3.572 -2.910 -2.329; C 3.313 -1.559 -1.981; C 4.174 -0.467 -2.266; C 3.825 0.815 -1.882; C 2.608 1.030 -1.205; N 1.789 0.022 -0.930; C 2.105 -1.254 -1.297; H 0.735 -4.369 -1.063; H 2.843 -4.925 -2.258; H 4.496 -3.160 -2.855; H 5.114 -0.653 -2.792; H 4.473 1.666 -2.092; H 2.297 2.026 -0.886; O -1.784 -0.207 0.931; O -0.971 0.469 -1.761; O 0.872 -0.160 1.852; O -0.067 1.992 0.342; H -2.308 -0.979 0.651; H -2.381 0.561 0.906; H -0.756 -0.120 -2.507; H -1.943 0.489 -1.708; H 0.263 -0.185 2.611; H 1.559 0.493 2.075; H -0.609 2.529 -0.262; H -0.273 2.284 1.247", "its_clusters_with_outer_waters": [{"hydrogen_bonds_given_to_the_outer_waters": 8, "hydrogen_bonds_taken_from_them": 2, "ωB97M-V_charge_on_them_e": 0.62, "B3LYP-D4_bonds_to_the_centre_Å": {"phenolic O of C₉H₆NO": [1.992], "ring N of C₉H₆NO": [2.045], "H₂O": [1.984, 1.985, 2.013, 2.049]}, "ωB97M-V_chemical_potential_less_that_with_no_outer_waters_kJ_per_mol": -59.7}], "the_first_cluster's_B3LYP-D4_atoms_Å": "Ga 0.000 0.000 0.000; O 0.058 -1.843 -0.755; C 1.296 -2.228 -1.076; C 1.632 -3.501 -1.511; C 2.971 -3.809 -1.857; C 3.982 -2.869 -1.782; C 3.678 -1.554 -1.343; C 4.620 -0.498 -1.231; C 4.216 0.751 -0.799; C 2.864 0.962 -0.459; N 1.969 -0.011 -0.549; C 2.335 -1.248 -0.988; H 0.852 -4.262 -1.589; H 3.201 -4.823 -2.196; H 5.010 -3.117 -2.056; H 5.665 -0.687 -1.493; H 4.922 1.577 -0.711; H 2.510 1.930 -0.100; O -1.927 -0.320 0.351; O -0.571 0.849 -1.775; O 0.491 -0.741 1.806; O 0.061 1.823 0.781; H -2.176 -1.221 0.653; H -2.533 0.383 0.735; H -0.848 0.130 -2.405; H -1.374 1.424 -1.658; H -0.159 -0.603 2.555; H 1.388 -0.466 2.158; H -0.099 2.625 0.199; H -0.460 1.967 1.621; O -1.903 -3.037 0.764; H -1.117 -2.832 0.201; H -2.494 -3.557 0.198; O -1.197 -0.373 3.814; H -0.776 -0.565 4.681; H -1.951 -1.006 3.681; O -1.218 -1.392 -3.138; H -0.895 -1.803 -2.303; H -2.173 -1.558 -3.151; O -3.191 -2.067 3.165; H -2.797 -2.458 2.360; H -3.919 -1.489 2.849; O -0.461 3.934 -0.720; H -1.362 3.632 -0.977; H -0.596 4.734 -0.189; O -2.700 2.472 -1.279; H -3.131 2.196 -0.438; H -3.413 2.613 -1.921; O 1.557 1.494 4.788; H 0.838 1.941 4.313; H 1.108 0.799 5.320; O -1.442 2.135 2.959; H -1.381 1.252 3.414; H -1.298 2.817 3.632; O 0.274 -0.600 6.145; H 0.813 -1.399 6.267; H -0.137 -0.437 7.009; O 2.800 -0.021 2.888; H 2.438 0.588 3.581; H 3.367 0.530 2.328; O -3.485 1.584 1.240; H -2.898 1.928 1.953; H -4.192 1.061 1.682; O -5.217 -0.233 2.405; H -5.730 0.036 3.185; H -5.877 -0.580 1.783"}], "run_times": ["a search by a learned potential (OrbMol-v2, with a cheap continuum), with single points by B3LYP-D4 in C-PCM water in PySCF, 4 runs (3 to 33 atoms): 18 to 1,470 s each on 8 vCPUs (AMD EPYC).", "relaxation of the likeliest forms by B3LYP-D4 in C-PCM water, in PySCF, 2 runs (17 to 19 atoms): 82 to 287 s each on 8 vCPUs (AMD EPYC).", "a search by a learned potential (OrbMol-v2, with a cheap continuum), with single points and forces by B3LYP-D4 in C-PCM water in PySCF, 2 runs (22 to 33 atoms): 124 to 1,441 s each on 8 vCPUs (AMD EPYC, Intel Xeon).", "relaxation of the likeliest forms by B3LYP-D4 in C-PCM water, in PySCF (3 atoms): 17 s on 4 vCPUs (AMD EPYC).", "vibrations by B3LYP-D4 in C-PCM water, in PySCF (3 atoms): 5 s on 4 vCPUs (AMD EPYC).", "def2-TZVPD single points in PySCF, in four functionals in SMD water, and in ωB97M-V also in C-PCM and a vacuum, 5 runs (3 to 19 atoms): 11 to 457 s each on 4 vCPUs (AMD EPYC, Intel Xeon).", "vibrations by B3LYP-D4 in C-PCM water, in PySCF, 3 runs (17 to 30 atoms): 291 to 1,481 s each on 16 vCPUs (AMD EPYC, Intel Xeon).", "a search of outer waters by a learned potential (OrbMol-v2, with a cheap continuum), 7 runs (53 to 66 atoms): 682 to 1,995 s each on 32 vCPUs (AMD EPYC, Intel Xeon).", "relaxation with outer waters by B3LYP-D4 in C-PCM water, in PySCF, 6 runs (53 to 55 atoms): 499 to 1,188 s each on 16 vCPUs (AMD EPYC, Intel Xeon).", "vibrations with outer waters by B3LYP-D4 in C-PCM water, in PySCF, 16 runs (53 to 66 atoms): 1,489 to 3,530 s each on 32 vCPUs (AMD EPYC, Intel Xeon).", "def2-TZVPD single points in PySCF, in three functionals in SMD water, 3 runs (55 atoms): 912 to 1,044 s each on 16 vCPUs (AMD EPYC).", "def2-TZVPD single points in PySCF, in three functionals in SMD water, 4 runs (53 to 66 atoms): 649 to 2,153 s each on 32 vCPUs (AMD EPYC).", "relaxation of the likeliest forms by B3LYP-D4 in C-PCM water, in PySCF, 2 runs (30 to 33 atoms): 125 to 1,530 s each on 16 vCPUs (AMD EPYC, Intel Xeon).", "def2-TZVPD single points in PySCF, in four functionals in SMD water, and in ωB97M-V also in C-PCM and a vacuum, 5 runs (30 to 33 atoms): 933 to 1,413 s each on 8 vCPUs (AMD EPYC, Intel Xeon).", "vibrations by B3LYP-D4 in C-PCM water, in PySCF (33 atoms): 1,251 s on 32 vCPUs (AMD EPYC).", "relaxation with outer waters by B3LYP-D4 in C-PCM water, in PySCF (66 atoms): 1,194 s on 32 vCPUs (AMD EPYC)."]}